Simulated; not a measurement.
{"formula": "Ba2TaWO6", "space_group": "Fm-3m", "property": "band gap", "method": {"name": "HSE06, without phonons or spin–orbit coupling", "program": "dft", "known_error": "In our one test on a magnet of a 4d or 5d metal HSE06's gap was about 2 eV wider than the measured one, and in 44 magnetic insulators of 3d metals it missed by 0.7 eV on average."}, "notes": ["Whether the gap is direct is judged in the zone of the magnetic cell, which is twice as large as the crystal's primitive cell and folds its bands.", "Spin–orbit coupling, which is left out, may change this gap.", "An atomic sphere holds only a third to three quarters of a 4d or 5d ion's spin.", "The remaining notes are on the crystal's structure and ground state.", "The gap in r²SCAN+U may be too narrow, but a U on Mo or W can also open a gap in a crystal that is really a metal.", "The magnetic orders were compared without spin–orbit coupling, which is strong on W, and can change which is lowest.", "r²SCAN+U can choose the wrong magnetic order, or give one to a crystal that really has none."], "caution": "Some of these results are doubtful; see the notes after them.", "structure": {"cell": {"a": 8.229}, "sites": [["Ba", "8c", 0.25, 0.25, 0.25], ["Ta", "4a", 0, 0, 0], ["W", "4b", 0.5, 0.5, 0.5], ["O", "24e", 0.2424, 0, 0]], "relaxed_in": "r²SCAN+U (U = 3 eV on W)", "starting_structure": "a calculated one from the Alexandria database"}, "values": {"band_gap_eV": 0.77, "gap_type": "indirect", "least_direct_gap_eV": 1.36, "band_gap_with_spin_orbit_eV": null, "sizes_of_the_largest_moments_within_atomic_spheres_μB": {"W": 1.31}}, "ground_state": {"method": "r²SCAN+U", "program": "dft", "energy_above_hull_meV_per_atom": 33, "band_gap_eV": 1.32, "band_gap_with_spin_orbit_eV": 1.34, "magnetic_order": "antiferromagnetic"}, "notes_on_the_results": {"notes": ["HSE06 can hold up moments and open a false gap in a compound of a 4d or 5d metal that is really a metal, as many ruthenates and molybdates are.", "HSE06 with spin–orbit coupling isn't set up here for magnets. The change that the coupling makes in r²SCAN+U would leave a gap of 0.78 eV, but what it does to this partly filled shell there needn't hold in HSE06.", "The remaining notes are on the crystal's structure and ground state.", "The lowest calculated mixture of competing phases rests on the fitted energy of W, with which that metal's compounds are usually off by 0.1 eV for each of its atoms, and seldom by over 0.3. Alloys and other metal-rich compounds of W are left out in r²SCAN+U, and one of them might lower the mixture."]}, "run_times": {"this_property": ["HSE06 single point with band energies (20 atoms, 32 k-points, bands at 1 k-point, spin-polarised): 63 s on 16 vCPUs (AMD EPYC).", "PBEsol+U single point (20 atoms, 8 k-points, spin-polarised): 13 s on 4 vCPUs (AMD EPYC).", "HSE06 single point (20 atoms, 32 k-points, spin-polarised): 2.1 min on 16 vCPUs (AMD EPYC).", "Together these used 51 vCPU-minutes."]}}